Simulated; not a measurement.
{"step": "CH2CH* → CH2* + CH*", "face": "Ru(10-11)", "about": "Part of a network of reactions for the thermal atomic layer deposition of Ru on itself. The slab was cut from the crystal at rev-vdW-DF2's lattice (a = 2.711, c = 4.276 Å), and is 6.5 Å thick, with its lowest 50% of atoms held. In rev-vdW-DF2 its surface energy is 10% above that of the lowest face that was tried, (0001). In rev-vdW-DF2's tests of this slab with Cl, CO and an adatom, a finer k-mesh than the energies' moved an energy of adsorption by up to 0.02 eV (1.0%), a wider cell (where the site was the same) by 0.008 eV (0.4%), and more held layers by 0.09 eV (4.8%), where the percentages are of those energies' mean size.", "method": "Plane-wave PAW DFT in our DFT code. rev-vdW-DF2 made the structures and vibrations, from starts that learned potentials proposed, and r²SCAN+rVV10, optB88-vdW and RPBE are single points on those structures. optB88-vdW is close kin to rev-vdW-DF2, so their agreement shows little, and RPBE has no dispersion, so it binds large fragments too weakly. A star marks what is adsorbed. Each fragment is alone in its cell on a clean face, where a film that grows is crowded and rough. Energies are electronic, with no zero-point energy unless they say so. The slab is Ru56, with its lowest 28 atoms held, in a cell of 0.93 nm² by 22.5 Å, with a dipole correction. Its k-mesh is 2×2 shifted for structures and 3×3 for energies, which are extrapolated from a Gaussian smearing of 0.2 eV. Each energy had a search for lower electronic states. rev-vdW-DF2's also tested for a magnet, and the other methods have spin only where it found one. Wavenumbers are with the slab held still, so by the reduced mass the stretch of a bond to one of its atoms is too low, by up to about half where that atom is much the lighter. Reactants and products are each at their lowest found, and apart, from runs that aren't among those timed here. Atoms count as bonded within 1.22 times the sum of their covalent radii plus 0.1 Å, and hollows of different stacking aren't told apart.", "search": "The learned potential PET-MAD began 18 scans and 40 guesses with the bonds half made, and refined the lowest, which it also tried at 24 other places. Another learned potential climbed from 32 copies of the lowest tops. DFT tried 3 of the lowest paths, and a lower one may exist. Moves between sites and conformers are taken to be faster than the step. One calculator jumped between all these structures, which is the likely cause of any warning on its trajectory's energy.", "known_errors": ["Against 15 barriers of small molecules on Ru, Rh, Ir and NiAl, derived from measurements (three are those of functionals that match molecular beams, one of them RPBE), the mean absolute error was 0.41 eV (46% of the mean size) in rev-vdW-DF2, 0.50 (55%) in r²SCAN+rVV10, 0.35 (39%) in optB88-vdW and 0.16 (18%) in RPBE. On average rev-vdW-DF2 put the 7 from the gas 0.56 eV (77%) too low, the 5 splittings on the surface 0.29 eV (31%) too low and the 3 recombinations 0.28 eV (22%) too high. In rev-vdW-DF2, 29 differences between them of over 0.2 eV (0.87 on average) were 58% off, and 86% had the right sign. So rev-vdW-DF2 missed our pass mark (0.2 eV and 25%, with differences under 50% off and 85% right in sign). RPBE met it. Trends between faces are barely tested. No measured case had a halogen, a precursor or a large ligand, or was on Mo or a silicide.", "A random 162 steps were searched again on PET-MAD alone, about three times as hard and from another seed. In rev-vdW-DF2 its top was over 0.1 eV lower (about 14% of a typical barrier) in 24, and that much higher in 11. Only 10 of the lower ones were converged saddles that lead to the products, and those were at most 0.5 eV lower.", "As a test of the program alone, VASP made r²SCAN+rVV10 single points on the same structures for 1099 steps of smaller fragments without spin. Its barriers differed from our DFT code's by a mean 0.004 eV (0.6% of their mean size), and by at most 0.03."], "outcome": "The top is a saddle that was converged on DFT's forces, with a negative curvature along its mode. DFT relaxations from its two sides gave the structures before and after it. Those could stop at 0.05 eV/Å, so either may be a shelf and no true minimum.", "top_above_the_reactants_eV": {"rev-vdW-DF2": 0.75, "r²SCAN+rVV10": 0.79, "optB88-vdW": 0.76, "RPBE": 0.81, "range": "0.06 eV, 8% of their mean size (0.04 eV without RPBE)"}, "reaction_energy_eV": {"rev-vdW-DF2": -0.96, "r²SCAN+rVV10": -1.08, "optB88-vdW": -0.84, "RPBE": -0.83, "range": "0.25 eV, 27% of their mean size (0.24 eV without RPBE)", "signs": "agree"}, "rates": {"about": "By transition-state theory, at kT/h over the highest in free energy of the top and the two sides, with no tunnelling, diffusion or count of equivalent paths. Where two fragments meet, a constant is per site, and is to be multiplied by both coverages. The adsorbate's atoms vibrate harmonically on a rigid slab, with imaginary modes and those under 50 cm⁻¹ raised to that, which understates the entropy of what is loosely bound.", "°C": [200, 300, 400], "forward": {"rev-vdW-DF2_zero_point_change_to_the_top_eV": -0.06, "rev-vdW-DF2_prefactor_over_the_top_at_300_°C_per_s": "6.4e+12", "log10_rate_constant_per_s": {"rev-vdW-DF2": [5.4, 6.8, 7.7], "r²SCAN+rVV10": [4.9, 6.4, 7.4], "optB88-vdW": [5.3, 6.6, 7.6], "RPBE": [4.7, 6.2, 7.2], "range": [0.7, 0.6, 0.5], "range_without_RPBE": [0.5, 0.4, 0.3]}}, "backward": {"rev-vdW-DF2_zero_point_change_to_the_top_eV": 0.06, "rev-vdW-DF2_prefactor_over_the_top_at_300_°C_per_s": "9.6e+12", "log10_rate_constant_per_s": {"rev-vdW-DF2": [-5.8, -2.5, -0.2], "r²SCAN+rVV10": [-7.6, -4.0, -1.4], "optB88-vdW": [-4.7, -1.6, 0.6], "RPBE": [-5.2, -2.0, 0.3], "range": [2.9, 2.4, 2.0], "range_without_RPBE": [2.9, 2.4, 2.0]}}}, "in_rev-vdW-DF2": {"apart": {"CH2CH*": "C to 3 Ru; H to 1 Ru; C to 1 Ru", "CH2*": "C to 3 Ru; H to 1 Ru", "CH*": "C to 4 Ru"}, "along_the_path": {"before": {"eV_against_the_top_on_the_structures_mesh": -0.53, "parting_C1–C3_Å": 1.45, "bonded": "C to 3 Ru; C to 2 Ru"}, "top": {"eV_against_the_top_on_the_structures_mesh": 0.0, "parting_C1–C3_Å": 1.92, "bonded": "C to 3 Ru; C to 2 Ru"}, "after": {"eV_against_the_top_on_the_structures_mesh": -0.99, "parting_C1–C3_Å": 3.2, "bonded": "C to 3 Ru; C to 4 Ru; H to 2 Ru"}}, "at_the_top": {"bonds_to_the_slab_Å": {"C1–Ru(s)": [2.04, 2.07, 2.14], "C3–Ru(s)": [2.14, 2.16]}, "own_bonds_Å": {"C1–H2": 1.1, "C1–C3": 1.92, "C3–H4": 1.1, "C3–H5": 1.1}, "bader_charge_e": -0.65, "bader_charges_e": {"C1": -0.49, "H2": 0.08, "C3": -0.33, "H4": 0.04, "H5": 0.05}, "work_function_eV": {"clean": 5.2, "with_it": 4.8}, "d_band_centre_of_the_bonded_atoms_when_clean_eV": -1.38, "largest_move_of_a_slab_atom_Å": 0.12, "wavenumbers_cm-1": "421i 192 260 346 477 552 583 654 798 853 931 1298 2914 2969 2999", "structure_Å": "C1 0.00 0.00 1.23; H2 0.29 -0.12 2.29; C3 -1.57 1.04 1.58; H4 -1.37 1.83 2.31; H5 -1.99 0.14 2.06; Ru(s) -0.48 -1.34 -0.24; Ru(s) -0.49 1.38 -0.23; Ru(s) 1.78 0.03 0.05; Ru(s) -3.12 1.39 0.11"}}, "run_times": ["a search for a fragment's poses with the learned potential PET-MAD (61 atoms): 142 s on 16 vCPUs (Intel Xeon).", "a search for a step's saddles with the learned potential PET-MAD (61 atoms): 632 s on 16 vCPUs (Intel Xeon).", "rev-vdW-DF2 search for a saddle and its ends in our DFT code, with the learned potential PET-MAD choosing the steps, 2 runs (61 atoms): 293 to 519 s each on 16 vCPUs (AMD EPYC, Intel Xeon).", "rev-vdW-DF2 relaxation of a slab in our DFT code (56 atoms): 27 s on 16 vCPUs (AMD EPYC).", "rev-vdW-DF2 single point on a slab in our DFT code, with a search for lower electronic states, 3 runs (56 to 61 atoms): 19 to 576 s each on 16 vCPUs (AMD EPYC, Intel Xeon).", "r²SCAN+rVV10 single point on a slab in our DFT code, with a search for lower electronic states, 2 runs (56 to 61 atoms): 134 to 261 s each on 16 vCPUs (AMD EPYC, Intel Xeon).", "optB88-vdW single point on a slab in our DFT code, with a search for lower electronic states, 2 runs (56 to 61 atoms): 45 to 46 s each on 16 vCPUs (AMD EPYC).", "RPBE single point on a slab in our DFT code, with a search for lower electronic states, 2 runs (56 to 61 atoms): 65 to 67 s each on 16 vCPUs (Intel Xeon).", "searches for saddles and their ends with a learned potential, and not DFT (61 atoms): 25 s on one shared H100.", "rev-vdW-DF2 force constants of an adsorbate by finite differences in our DFT code (61 atoms): 294 s on 16 vCPUs (AMD EPYC)."]}